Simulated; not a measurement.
{"formula": "LaIrGe2", "space_group": "Immm", "property": "electric field gradients and quadrupole couplings", "method": {"name": "r²SCAN", "program": "dft", "known_error": "These runs use's own PAW data, which differ from the ground state's."}, "notes": ["The gradients are for atoms at rest. Vzz is the tensor's principal value of largest size. A coupling is the size of eQVzz/h, for the isotope's tabulated quadrupole moment Q (Stone, IAEA, INDC(NDS)-0833, 2021). A site's number counts its element's sites in the structure's order.", "Spin–orbit coupling is left out, which can move the gradients at and beside Ir. In our tests it moved some heavy elements' by next to nothing, and Bi's in Bi₂Se₃ by over half."], "caution": "Some of these results are doubtful; see the notes after them.", "values": {"sites": {"La1": {"Vzz_1e21_V_per_m2": 10.1, "asymmetry": 0.69, "isotope": "139La", "quadrupole_coupling_size_MHz": 50.1, "highest_NQR_line_MHz": 10.2}, "La2": {"Vzz_1e21_V_per_m2": -5.87, "asymmetry": 0.49, "isotope": "139La", "quadrupole_coupling_size_MHz": 29.2, "highest_NQR_line_MHz": 6.11}, "Ir": {"Vzz_1e21_V_per_m2": -16.5, "asymmetry": 0.93, "Vzz_axis": "at 38° to its shortest bond (to Ge)", "isotope": "191Ir", "quadrupole_coupling_size_MHz": 325, "highest_NQR_line_MHz": 184}, "Ge1": {"Vzz_1e21_V_per_m2": -14.4, "asymmetry": 0.38, "isotope": "73Ge", "quadrupole_coupling_size_MHz": 68.3, "highest_NQR_line_MHz": 11.3}, "Ge2": {"Vzz_1e21_V_per_m2": 4.99, "asymmetry": 1.0, "isotope": "73Ge", "quadrupole_coupling_size_MHz": 23.6, "highest_NQR_line_MHz": 3.6}, "Ge3": {"Vzz_1e21_V_per_m2": 11.9, "asymmetry": 0.08, "isotope": "73Ge", "quadrupole_coupling_size_MHz": 56.2, "highest_NQR_line_MHz": 9.36}}}, "structure": {"cell": {"a": 4.455, "b": 9.033, "c": 16.316}, "sites": [["La", "4g", 0, 0.2418, 0], ["La", "4i", 0, 0, 0.2082], ["Ir", "8l", 0, 0.2461, 0.3533], ["Ge", "4i", 0, 0, 0.4216], ["Ge", "4j", 0.5, 0, 0.0775], ["Ge", "8l", 0, 0.3442, 0.198]], "relaxed_in": "r²SCAN", "starting_structure": "a calculated one from the Alexandria database"}, "ground_state": {"method": "r²SCAN", "program": "dft", "energy_above_hull_meV_per_atom": 28, "magnetic_order": "none"}, "notes_on_the_results": {"notes": ["By Löwdin's projections in the DFT code, Ir's d orbitals hold 8.05 electrons, and dxy + dx²−y² − (dxz + dyz)/2 − dz² is −0.03, with z along the axis of Vzz. These counts move charge from anions to cations, so they compare only between sites with like neighbours, and to about 0.03 electron. A positive imbalance makes Vzz more positive, but uneven p orbitals, which aren't counted, often outweigh it.", "The gradient at Ir is less sure than the known error says.", "At La1, La2, Ge1, Ge2 and Ge3, a coarser mesh of k-points may change the gradient by up to a quarter, or by 0.04 × 10²¹ V/m² where it is small.", "Where the asymmetry is near 1, Vzz's sign and axis say little.", "The remaining notes are on the crystal's structure and ground state.", "The crystal lies 28 meV per atom above another structure of this formula, one built by analogy with a form of LaRhGe₂, in space group Cmcm."]}, "run_times": {"this_property": ["r²SCAN single point with electric field gradients (16 atoms, 648 k-points): 2.3 min on 4 vCPUs (Intel Xeon).", "r²SCAN single point with electric field gradients on a coarser k-mesh as a check (16 atoms, 288 k-points): 52 s on 4 vCPUs (Intel Xeon).", "r²SCAN single point (16 atoms, 288 k-points): 25 s on 16 vCPUs (Intel Xeon).", "Together these used 19 vCPU-minutes."]}}